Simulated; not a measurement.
{"material": "amorphous Hf₀.₉Mg₀.₁O₁.₃₈N₀.₃₅ on SiGe", "family": "amorphous insulators on silicon, germanium and other cubic channels", "design": {"channel": "SiGe", "host": "Hf", "guest": "Mg", "share": 0.1, "nitrogen": 0.2}, "what": "one cell of amorphous Hf₀.₉Mg₀.₁O₁.₃₈N₀.₃₅", "formula": "Hf36Mg4N14O55", "method": "Quenched from the melt with the learned potential PET-MAD, which also gave the vibrations, and relaxed with its cell in r²SCAN (our DFT code). The gap with vibrations is from one snapshot, so its difference from the gap at rest is noisy. A gap is at Γ. It passes over one filled level for every 20 anions, and up to as many empty ones that are spread over fewer than ten atoms. The optical permittivity is from r²SCAN in VASP.", "check_against_measurements": {"summary": "This method failed its check, against internal photoemission from one group on 12 channels and photoemission from seven groups on silicon. Between channels, a change in the insulator's conduction edge over the channel's valence edge was 0.68 eV off (root mean square), where 0.5 was allowed and predicting no change gives 0.70. A change of insulator was 0.69 eV off for electrons, against 0.64, and 0.87 for holes, against 0.92. Without silica, both were about twice as far off as predicting no change. Against internal photoemission, the conduction edges of insulators other than silica lay 0.5 eV too low on silicon, on average, and 0.5 eV too high on germanium. Barriers for holes were 0.7 eV too high on average, and Al₂O₃'s and HfO₂'s on silicon 0.9 to 2.3 eV too high. Nine of the alloy channels weren't compared, SiGe among them. The channel's gap, which the barrier for electrons subtracts, is unchecked, as are the density, the permittivity and the bonds.", "properties": {}}, "caveats": ["By our own rule, a cell is partly crystallised if its cations' strongest Bragg peak is over half a perfect crystal's. Glassy ones have 0.15 to 0.4 of it, and some lie between.", "The hybrid's gaps of these glasses can miss those of real films by about 2 eV either way. Silica's is 9.9 eV against a measured 8.9 (Afanas'ev and Stesmans, 2000)."], "quench_ps": 14.4, "partly_crystallised": false, "density_g_cm3": 9.152, "optical_permittivity_zz": 4.759, "gap_ev": {"r2scan": 3.553, "hse06": 4.408, "dielectric_dependent_pbe0": 4.833, "dielectric_dependent_pbe0_with_vibrations": 4.71}, "cations": {"Hf": {"anions_around": 6.222, "median_bond_angstrom": 2.121}, "Mg": {"anions_around": 5.0, "median_bond_angstrom": 2.026}}, "largest_force_left_ev_angstrom": 0.04, "structure_from_learned_potential": {"lattice_angstrom": [[11.131, 0.0, 0.0], [0.0, 11.131, 0.0], [0.0, 0.0, 11.131]], "sites_fractional": [["Hf", 0.1449, 0.3507, 0.9488], ["N", 0.2848, 0.6587, 0.4499], ["N", 0.4358, 0.6587, 0.246], ["Hf", 0.3191, 0.0604, 0.4177], ["O", 0.5365, 0.0453, 0.6855], ["N", 0.6508, 0.9808, 0.1672], ["O", 0.1892, 0.9504, 0.3537], ["O", 0.7373, 0.8894, 0.9501], ["O", 0.0918, 0.2199, 0.7932], ["O", 0.3979, 0.3299, 0.5756], ["Mg", 0.8791, 0.8582, 0.85], ["O", 0.5299, 0.3181, 0.7717], ["O", 0.6291, 0.6912, 0.0588], ["N", 0.3945, 0.5531, 0.6752], ["O", 0.8674, 0.6886, 0.7776], ["Hf", 0.5331, 0.4478, 0.636], ["Hf", 0.5383, 0.7981, 0.1834], ["O", 0.9726, 0.4058, 0.8928], ["Hf", 0.6454, 0.634, 0.4071], ["Hf", 0.3244, 0.4765, 0.4454], ["O", 0.894, 0.0381, 0.2104], ["Hf", 0.7783, 0.0515, 0.0356], ["Hf", 0.7593, 0.3548, 0.9871], ["Mg", 0.9298, 0.2884, 0.7631], ["Hf", 0.3545, 0.5446, 0.1274], ["O", 0.1669, 0.9404, 0.0281], ["O", 0.6542, 0.5393, 0.7374], ["O", 0.3434, 0.1635, 0.7996], ["Hf", 0.2753, 0.7639, 0.2921], ["Hf", 0.5927, 0.5884, 0.91], ["O", 0.2717, 0.7501, 0.7357], ["O", 0.0446, 0.7655, 0.8938], ["O", 0.9628, 0.1313, 0.4853], ["Hf", 0.0248, 0.0355, 0.3473], ["Hf", 0.3325, 0.005, 0.049], ["O", 0.6897, 0.2208, 0.1149], ["Hf", 0.6988, 0.3749, 0.2743], ["O", 0.7184, 0.0178, 0.4552], ["N", 0.922, 0.9024, 0.4245], ["N", 0.8011, 0.7357, 0.2719], ["Hf", 0.0434, 0.5222, 0.5687], ["Hf", 0.0869, 0.5462, 0.2181], ["O", 0.6432, 0.2726, 0.5609], ["O", 0.008, 0.5368, 0.3838], ["Hf", 0.5717, 0.9235, 0.5277], ["Hf", 0.538, 0.1285, 0.1956], ["Hf", 0.7146, 0.7077, 0.6739], ["Hf", 0.2795, 0.5713, 0.8183], ["O", 0.0781, 0.3739, 0.1348], ["Hf", 0.8232, 0.2829, 0.5076], ["N", 0.5654, 0.7262, 0.5545], ["O", 0.2609, 0.1129, 0.5842], ["Hf", 0.9367, 0.2603, 0.1811], ["Hf", 0.9696, 0.5863, 0.8977], ["Hf", 0.2439, 0.2785, 0.2135], ["O", 0.7961, 0.662, 0.5124], ["Hf", 0.4264, 0.2938, 0.927], ["O", 0.1535, 0.5383, 0.9613], ["O", 0.22, 0.6669, 0.1375], ["O", 0.1831, 0.4158, 0.5576], ["O", 0.7649, 0.3116, 0.8161], ["O", 0.0942, 0.5833, 0.7408], ["N", 0.2474, 0.4658, 0.2757], ["O", 0.9296, 0.3893, 0.6106], ["O", 0.5868, 0.7443, 0.8159], ["N", 0.8368, 0.4231, 0.1537], ["O", 0.8246, 0.1607, 0.6583], ["N", 0.3818, 0.8842, 0.1727], ["O", 0.8927, 0.212, 0.016], ["O", 0.4979, 0.0711, 0.397], ["O", 0.1836, 0.174, 0.014], ["Hf", 0.7654, 0.9225, 0.3041], ["N", 0.2795, 0.3841, 0.825], ["O", 0.9671, 0.9166, 0.7012], ["Mg", 0.4974, 0.2467, 0.4529], ["Mg", 0.0959, 0.7793, 0.0627], ["O", 0.4094, 0.5937, 0.9506], ["O", 0.9679, 0.6357, 0.0824], ["O", 0.4656, 0.1438, 0.0256], ["O", 0.7462, 0.4398, 0.4348], ["O", 0.4241, 0.9431, 0.8847], ["O", 0.5462, 0.2835, 0.2901], ["O", 0.0813, 0.7375, 0.2779], ["O", 0.5131, 0.495, 0.4539], ["O", 0.9342, 0.0006, 0.9418], ["O", 0.5798, 0.409, 0.9813], ["O", 0.1784, 0.9586, 0.7766], ["Hf", 0.6048, 0.925, 0.8332], ["Hf", 0.3452, 0.0004, 0.7163], ["O", 0.6488, 0.5442, 0.2426], ["N", 0.329, 0.3638, 0.0687], ["O", 0.0382, 0.7088, 0.5595], ["N", 0.3838, 0.9106, 0.5492], ["Hf", 0.0932, 0.7865, 0.7205], ["O", 0.6714, 0.0965, 0.8879], ["Hf", 0.3821, 0.7197, 0.5879], ["Hf", 0.8605, 0.9938, 0.5806], ["Hf", 0.7835, 0.6108, 0.1348], ["Hf", 0.2543, 0.2746, 0.6766], ["N", 0.7166, 0.8971, 0.6736], ["O", 0.7783, 0.5457, 0.9536], ["O", 0.8295, 0.2502, 0.3299], ["O", 0.3117, 0.2482, 0.3838], ["Hf", 0.0932, 0.0601, 0.9006], ["O", 0.3425, 0.114, 0.2096], ["O", 0.086, 0.1873, 0.2639], ["Hf", 0.9419, 0.7247, 0.3987], ["Hf", 0.6541, 0.1936, 0.733], ["O", 0.6039, 0.8278, 0.3553]]}, "structure_after_r2scan": {"lattice_angstrom": [[11.218, -0.01, -0.025], [-0.01, 11.063, 0.079], [-0.025, 0.079, 11.109]], "sites_fractional": [["Hf", 0.1424, 0.35, 0.9483], ["N", 0.2838, 0.6561, 0.4492], ["N", 0.4367, 0.6581, 0.2476], ["Hf", 0.3216, 0.0597, 0.4192], ["O", 0.5358, 0.044, 0.6872], ["N", 0.6504, 0.9806, 0.1649], ["O", 0.1915, 0.9494, 0.3558], ["O", 0.7403, 0.8876, 0.9509], ["O", 0.0908, 0.2205, 0.7934], ["O", 0.3973, 0.3304, 0.5784], ["Mg", 0.8803, 0.8599, 0.8493], ["O", 0.5298, 0.3144, 0.7718], ["O", 0.6264, 0.692, 0.0579], ["N", 0.3977, 0.5541, 0.6802], ["O", 0.8697, 0.6891, 0.7747], ["Hf", 0.5335, 0.4473, 0.6378], ["Hf", 0.5388, 0.7979, 0.1832], ["O", 0.9697, 0.4054, 0.8925], ["Hf", 0.6447, 0.6337, 0.4067], ["Hf", 0.3244, 0.4727, 0.4444], ["O", 0.8942, 0.0403, 0.2104], ["Hf", 0.7787, 0.0518, 0.0355], ["Hf", 0.7598, 0.3568, 0.9847], ["Mg", 0.9281, 0.2879, 0.7628], ["Hf", 0.3549, 0.5448, 0.1291], ["O", 0.169, 0.9382, 0.0288], ["O", 0.6527, 0.5393, 0.7391], ["O", 0.3421, 0.1615, 0.8023], ["Hf", 0.2735, 0.7651, 0.2922], ["Hf", 0.59, 0.5897, 0.9103], ["O", 0.2687, 0.7483, 0.7321], ["O", 0.0447, 0.7663, 0.893], ["O", 0.9641, 0.1298, 0.4843], ["Hf", 0.0262, 0.0328, 0.3482], ["Hf", 0.3327, 0.0055, 0.051], ["O", 0.6881, 0.2213, 0.1132], ["Hf", 0.6995, 0.375, 0.2726], ["O", 0.7189, 0.0188, 0.4539], ["N", 0.9204, 0.9017, 0.4248], ["N", 0.8023, 0.7375, 0.2694], ["Hf", 0.0454, 0.5215, 0.5693], ["Hf", 0.0872, 0.5455, 0.2183], ["O", 0.6428, 0.2732, 0.5605], ["O", 0.0089, 0.5357, 0.3836], ["Hf", 0.5728, 0.9238, 0.5269], ["Hf", 0.5386, 0.1292, 0.1953], ["Hf", 0.7152, 0.7073, 0.6732], ["Hf", 0.2791, 0.5726, 0.82], ["O", 0.0776, 0.3745, 0.1344], ["Hf", 0.8228, 0.2845, 0.5074], ["N", 0.5655, 0.7246, 0.5532], ["O", 0.2639, 0.1127, 0.5849], ["Hf", 0.9367, 0.2604, 0.1814], ["Hf", 0.9688, 0.5863, 0.8974], ["Hf", 0.2433, 0.2778, 0.2143], ["O", 0.7942, 0.6628, 0.5114], ["Hf", 0.4256, 0.295, 0.928], ["O", 0.1521, 0.5382, 0.9604], ["O", 0.2207, 0.6668, 0.1373], ["O", 0.1834, 0.4143, 0.5582], ["O", 0.7639, 0.3121, 0.8143], ["O", 0.0928, 0.5827, 0.7404], ["N", 0.2457, 0.4649, 0.2749], ["O", 0.9309, 0.3892, 0.6089], ["O", 0.5871, 0.7451, 0.8137], ["N", 0.8373, 0.424, 0.1525], ["O", 0.8242, 0.1609, 0.6576], ["N", 0.3833, 0.8859, 0.1761], ["O", 0.8895, 0.2137, 0.0173], ["O", 0.499, 0.071, 0.3976], ["O", 0.181, 0.1737, 0.015], ["Hf", 0.7653, 0.9245, 0.3039], ["N", 0.2782, 0.3835, 0.8262], ["O", 0.9678, 0.9192, 0.7013], ["Mg", 0.4974, 0.2495, 0.4528], ["Mg", 0.0954, 0.7784, 0.0625], ["O", 0.4075, 0.595, 0.9516], ["O", 0.9674, 0.6357, 0.0819], ["O", 0.465, 0.1436, 0.0259], ["O", 0.7459, 0.4404, 0.4336], ["O", 0.4258, 0.9406, 0.8879], ["O", 0.5477, 0.2834, 0.2893], ["O", 0.0815, 0.7391, 0.2767], ["O", 0.512, 0.4939, 0.4545], ["O", 0.9357, 0.0026, 0.9419], ["O", 0.5792, 0.409, 0.9799], ["O", 0.1795, 0.9576, 0.7756], ["Hf", 0.6066, 0.9247, 0.835], ["Hf", 0.3468, 0.9992, 0.7185], ["O", 0.6496, 0.5449, 0.241], ["N", 0.3294, 0.3633, 0.0703], ["O", 0.0372, 0.7095, 0.5575], ["N", 0.3854, 0.9102, 0.5496], ["Hf", 0.0911, 0.7863, 0.7185], ["O", 0.6717, 0.0957, 0.8887], ["Hf", 0.3813, 0.7185, 0.5872], ["Hf", 0.8606, 0.9944, 0.5792], ["Hf", 0.7835, 0.6127, 0.1332], ["Hf", 0.2536, 0.2735, 0.6779], ["N", 0.7164, 0.8979, 0.6735], ["O", 0.776, 0.5486, 0.9526], ["O", 0.8295, 0.2512, 0.3302], ["O", 0.3158, 0.2509, 0.3852], ["Hf", 0.0945, 0.0574, 0.8998], ["O", 0.3421, 0.1146, 0.2112], ["O", 0.086, 0.1874, 0.2664], ["Hf", 0.941, 0.7237, 0.3969], ["Hf", 0.6544, 0.193, 0.7323], ["O", 0.6056, 0.8281, 0.3548]]}, "run_times": ["r²SCAN and HSE06 on the channel's crystal in our DFT code (8 atoms): 40 s on 16 vCPUs (AMD EPYC).", "melt, quench and vibrations of the glass with PET-MAD, 6 runs (109 atoms): 1,259 to 2,112 s each on 4 vCPUs (AMD EPYC, Intel Xeon).", "r²SCAN relaxation of the glass in our DFT code, 6 runs (109 atoms): 216 to 1,172 s each on 16 vCPUs (AMD EPYC, Intel Xeon).", "levels of the glass in our DFT code, once with HSE06 and twice with dielectric-dependent PBE0, 6 runs (109 atoms): 766 to 1,844 s each on 16 vCPUs (Intel Xeon).", "melt and quench of the insulator on the channel with PET-MAD, 10 runs (223 atoms): 515 to 1,084 s each on 16 vCPUs (AMD EPYC, Intel Xeon).", "r²SCAN relaxation of the stack in our DFT code, 10 runs (223 atoms): 177 to 612 s each on 16 vCPUs (AMD EPYC, Intel Xeon)."]}